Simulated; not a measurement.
{"formula": "CaSc4Sb5", "space_group": "Immm", "property": "Mössbauer parameters", "of": {"nucleus": "121Sb"}, "method": {"name": "r²SCAN+rVV10", "program": "dft", "known_error": "In our tests its isomer shifts missed 16 measured ones by 0.5 mm/s on average, and its quadrupole couplings missed 83 measured ones of various elements, three of them Sb's, by 10% in the median."}, "notes": ["The parameters are for atoms at rest. Velocities are for the γ ray of 37.13 keV. The coupling is eQVzz, for the ground level's tabulated quadrupole moment Q of −543 mb (Stone, IAEA, INDC(NDS)-0833, 2021). A site's number counts its element's sites in the structure's order.", "The isomer shift is against InSb, from the density at the nucleus by a straight line that is fitted to the measured shifts of 16 sites. In our tests that line put InSb itself at +0.47 mm/s, and not at zero. How well it ranks similar crystals hasn't been tested.", "Spin–orbit coupling is left out, which can move the gradients at and beside Sb. In our tests it moved some heavy elements' by next to nothing, and Bi's in Bi₂Se₃ by over half.", "Where the asymmetry is near 1, the signs and Vzz's axis say little."], "caution": "Some of these results are doubtful; see the notes after them.", "structure": {"cell": {"a": 4.176, "b": 5.958, "c": 21.157}, "sites": [["Ca", "2a", 0, 0, 0], ["Sc", "4i", 0, 0, 0.2035], ["Sc", "4i", 0, 0, 0.4015], ["Sb", "2d", 0.5, 0, 0.5], ["Sb", "4j", 0.5, 0, 0.1092], ["Sb", "4j", 0.5, 0, 0.3017]], "relaxed_in": "r²SCAN+rVV10", "starting_structure": "a calculated one from the Alexandria database"}, "values": {"sites": {"Sb1": {"isomer_shift_mm_per_s": 1.12, "quadrupole_coupling_mm_per_s": 3.21, "Vzz_1e21_V_per_m2": -7.32, "asymmetry": 0.04, "Vzz_axis": "along b (towards a neighbouring Ca)"}, "Sb2": {"isomer_shift_mm_per_s": 1.01, "quadrupole_coupling_mm_per_s": -1.76, "Vzz_1e21_V_per_m2": 4.02, "asymmetry": 0.96, "Vzz_axis": "along b (towards a neighbouring Sc)"}, "Sb3": {"isomer_shift_mm_per_s": 1.05, "quadrupole_coupling_mm_per_s": 0.45, "Vzz_1e21_V_per_m2": -1.02, "asymmetry": 0.48, "Vzz_axis": "along a"}}, "mean_isomer_shift_mm_per_s": 1.05}, "ground_state": {"method": "r²SCAN+rVV10", "program": "dft", "energy_above_hull_meV_per_atom": 41, "magnetic_order": "none"}, "notes_on_the_results": {"notes": ["At Sb3, a coarser mesh of k-points changes the quadrupole coupling by 0.06 mm/s.", "By Löwdin's projections, Sb1's valence shell holds 1.59 s and 4.08 p electrons, of which the p orbital along the axis of Vzz holds 1.39 electrons, and the two across it 1.34 each on average; Sb2's valence shell holds 1.61 s and 4.05 p electrons, of which the p orbital along the axis of Vzz holds 1.34 electrons, and the two across it 1.36 each on average; Sb3's valence shell holds 1.63 s and 4.05 p electrons, of which the p orbital along the axis of Vzz holds 1.36 electrons, and the two across it 1.35 each on average. These counts move charge from anions to cations, so they compare only between sites with like neighbours, and to about 0.03 electron. In our tests an imbalance of under 0.2 electron followed the gradient poorly. In a few test crystals an s electron was worth about −19 mm/s of shift, and a p electron +1."]}, "run_times": {"this_property": ["r²SCAN+rVV10 single point with electric field gradients, 2 runs (10 atoms): 15 s (675 k-points) and 28 s (1,620 k-points) on 16 vCPUs (AMD EPYC).", "r²SCAN+rVV10 single point (10 atoms, 336 k-points): 16 s on 16 vCPUs (AMD EPYC).", "Together these used 16 vCPU-minutes."]}}